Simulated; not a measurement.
{"formula": "InAlTe3", "space_group": "Cc", "property": "point defect", "of": {"defect": "Te on Al's site"}, "method": {"name": "r²SCAN+rVV10 supercell at one k-point, searched from several starting structures in PBEsol, corrected for its size, and set against HSE06's band edges", "program": "VASP 6.6.1, with our DFT code for the band edges and the permittivity, and pydefect 0.10.1 for the correction", "known_error": "This sort of defect wasn't checked systematically, but donors' levels deeper than 0.1 eV were 0.4 eV from measured ones on average, and anion vacancies' 0.6 eV, and localised holes were up to 0.8 eV too deep; formation energies were 0.5 eV off for Schottky and Frenkel pairs, nearly all in halides, and a like calculation of neutral oxygen vacancies was 0.8 eV off."}, "notes": ["Charges from +3 to −3 were calculated, in a supercell of 50 atoms whose images lie 11.8 Å apart. There, at one mean-value k-point, away from Γ, VASP relaxed 28 defect structures with PBEsol, and then, with r²SCAN+rVV10, the best at each charge that the defect held. A relaxation stops, often at its first step in the second functional, once it is predicted to gain under 4 meV more in the first or 8 meV in the second, and that gain is counted. One that runs out of steps may have up to 50 meV left. The size correction (after Kumagai and Oba) uses a static permittivity of 10.4 to 13.3 by axis.", "The remaining notes are on the crystal's structure and ground state.", "The gap in r²SCAN+rVV10 is typically 20 to 30% too narrow, by our tests.", "With spin–orbit coupling a gap in r²SCAN+rVV10 is usually too narrow, so it needn't be nearer the real one than the gap without."], "caution": "Some of these results are doubtful; see the notes after them.", "values": {"host_band_gap_eV": 1.6, "stable_charges": [1, 0, -1, -3], "further_charges_may_be_stable": true, "transition_levels": [{"charges": "+1/0", "above_valence_band_eV": null, "below_conduction_band_eV": null}, {"charges": "0/-1", "above_valence_band_eV": 0.71, "below_conduction_band_eV": 0.89, "kind": "hole localised at the defect"}, {"charges": "-1/-3", "above_valence_band_eV": 1.46, "below_conduction_band_eV": 0.15}], "formation_energy_with_fermi_level_at_valence_band_top_eV": {"+1": 0.91, "0": 1.25, "-1": 1.97, "-2": 3.48, "-3": 4.89}, "formation_energy_with_fermi_level_in_mid_gap_eV": 1.17, "growth_for_these_energies": {"favours_the_defect": "most", "chemical_potentials_from_elements_at_0_K_eV": {"Te": -0.02, "Al": -1.29}, "in_equilibrium_with": ["solid In₂Te₃ from our own calculations", "solid Al₂Te₅ from the Materials Project"]}, "opposite_growth": {"chemical_potentials_from_elements_at_0_K_eV": {"Te": -0.36, "Al": -0.78}, "in_equilibrium_with": ["solid Al₂Te₃ from the Materials Project", "solid InTe (structure by analogy)"], "adds_to_formation_energy_eV": 0.85}, "unpaired_electrons": {"+1": 0, "0": 1, "-1": 0, "-3": 0}, "capture_of_a_carrier": {"charge_before": 0, "captures": "electron", "zero_phonon_line_eV": 0.89, "relaxation_energy_eV": 0.27, "mean_phonon_energy_meV": 17, "huang_rhys_factor": 16.2, "classical_barrier_to_nonradiative_capture_eV": 0.36, "emission_peak_if_radiative_eV": 0.62, "emission_width_at_300_K_eV": 0.28}}, "structure": {"cell": {"a": 7.405, "b": 13.027, "c": 7.349, "beta": 106.73}, "sites": [["In", "4a", 0, 0.2481, 0], ["Al", "4a", 0.0296, 0.4167, 0.5079], ["Te", "4a", 0.3629, 0.0712, 0.6335], ["Te", "4a", 0.3873, 0.4259, 0.6466], ["Te", "4a", 0.4001, 0.2603, 0.0996]], "relaxed_in": "r²SCAN+rVV10", "starting_structure": "a calculated one, made by putting other elements into a structure from the Materials Project or the Crystallography Open Database and relaxing it with the learned potential PET-OMat"}, "ground_state": {"method": "r²SCAN+rVV10", "program": "our DFT code", "energy_above_hull_meV_per_atom": 0, "magnetic_order": "none"}, "notes_on_the_results": {"notes": ["Aligned by the mean electrostatic potential, HSE06's valence-band top lies 0.24 eV below r²SCAN+rVV10's, and its conduction-band bottom 0.17 eV above r²SCAN+rVV10's, whose gap is 1.20 eV with the supercell's settings. These values leave out spin–orbit coupling, which narrows the ground state's gap by 0.14 eV. Unless it is said below, a deep level stays put while those edges move, so its depth changes by that edge's shift.", "The level (+1/0) isn't settled, since if the localised hole comes out too deep, it comes out too near the valence band. The crossing (+1/−1) doesn't depend on that, and lies 0.53 eV above the valence-band top. At the level (0/−1) the hole is localised on a pair of Te that were 3.78 Å apart. Its energy is taken from the orbital that it empties, in the distorted cell with that orbital filled, since r²SCAN would spread it out, and moves with the valence-band top from r²SCAN to HSE06. The level (−1/−3) takes more than one electron at once, but there the charge −2 lies 0.05 eV higher, so near that a negative U isn't shown.", "At a charge of +1, it has 4 Te at 2.75 to 3.09 Å, where Al had 4 Te at 2.55 to 2.68 Å, and lies 0.3 Å off the site, and one Te atom has moved 0.7 Å away from the defect's site. At a charge of −1, it has 3 Te at 2.82 to 3.01 Å, where Al had 4 Te at 2.55 to 2.68 Å (of which 1 Te is now 3.78 Å away), and lies 0.9 Å off the site. At a charge of −3, it has 3 Te at 2.83 to 3.34 Å and 1 In at 2.91 Å, where Al had 4 Te at 2.55 to 2.68 Å (of which 2 Te are now 3.63 to 3.78 Å away), and lies 1.5 Å off the site, and 2 Te atoms have moved 0.8 to 0.9 Å away from the defect's site. At a charge of 0 the defect has the localised hole. It is shared by two Te, which close from 3.78 to 3.47 Å and hold 33% and 29% of its orbital.", "At a charge of 0 the defect can capture an electron from the conduction-band bottom, which frees 0.89 eV. The atoms then move, by 5.1 amu^½ Å in mass-weighted distance, and give 0.27 eV to phonons, so the emission peaks at 0.62 eV. Of that relaxation, 0.04 eV is the correction for the cell's size, mostly for the ions' polarisation beyond it. The motion and its forces are only those within the cell. By the forces that set off that motion, the phonons' mean energy is 17 meV, and so the Huang–Rhys factor is 16. That makes the band 0.16 eV wide at half its height in the cold, and 0.28 eV at 300 K. The two states' parabolas cross 0.36 eV up, which is the classical barrier to capture without light. Any error in HSE06's gap passes into these energies. Stiff modes rule the phonons' mean energy, so the Huang–Rhys factor is a lower bound. In our tests in GaN, this method's emission peaks were 0.15 to 0.9 eV too low.", "That near the conduction-band bottom, and at so high a charge, (−1/−3) may not lie in the gap at all, given the error of the correction for the cell's size.", "These numbers aren't settled, and are only for information. Counted from the valence-band top, the runs put the level (+1/0) at 0.34 eV.", "The level (−1/−3) lies inside r²SCAN's own conduction band, and would leave the gap if it moved with that edge to HSE06's. The charge 0 is stable by only 0.19 eV, which is within this method's error, so it may not be stable at all. Only the nearest neighbours are listed, so longer bonds may be left out."]}, "run_times": {"this_property": ["Our DFT code, r²SCAN single point, 2 runs (10 atoms): 8 s (3×3×3 k-mesh) and 29 s (5×5×5 k-mesh) on 4 vCPUs (Intel Xeon 6975P-C).", "Our DFT code, r²SCAN single point with band energies, 2 runs (10 atoms, 3×3×3 k-mesh): 10 s (bands at 26 k-points) and 93 s (bands at 79 k-points) on 4 vCPUs (AMD EPYC).", "Our DFT code, r²SCAN single point with band energies (10 atoms, 3×3×3 k-mesh, bands at 17 k-points): 6 s on 16 vCPUs (Intel Xeon).", "Our DFT code, HSE06 single point with band energies (10 atoms, 45 k-points, bands at 4 k-points): 2.6 min on 16 vCPUs (AMD EPYC).", "Our DFT code, r²SCAN single point with band energies (10 atoms, 4×4×4 k-mesh, bands at 4 k-points): 19 s on 4 vCPUs (AMD EPYC).", "Our DFT code, r²SCAN DFPT Γ-point phonons, permittivity and Born charges with their ground state (10 atoms, 45 k-points, 5×5×5 k-mesh for the density and further k-points of its own for the field's response): 2.6 min on 16 vCPUs (AMD EPYC).", "pydefect, finite-size charge corrections, 34 runs: 2 to 4 s each on 4 vCPUs (AMD EPYC), summing to 1.7 min.", "Its runs, timed or not, include those on the perfect crystal, and any on an element, but not those behind its hull of competing phases."]}}